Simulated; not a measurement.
{"formula": "CdZn4S5", "space_group": "P3m1", "property": "point defect", "of": {"defect": "Li on Cd's site", "site": ["Cd", "1a", 0, 0, 0.2094]}, "method": {"name": "HSE06 supercell at one k-point, with the atoms held where r²SCAN left them after a search in PBEsol, and corrected for its size", "program": "VASP 6.6.1, with our DFT code for the band gap and the permittivities, and pydefect 0.10.1 for the correction"}, "notes": ["Only the nearest neighbours are listed, so longer bonds may be left out.", "The remaining notes are on the crystal's structure and ground state.", "The gap in r²SCAN is typically 20 to 30% too narrow, by our tests."], "caution": "Some of these results are doubtful; see the notes after them.", "values": {"host_band_gap_eV": 2.56, "stable_charges": [0, -1], "transition_levels": [{"charges": "0/-1", "above_valence_band_eV": null, "below_conduction_band_eV": null}]}, "structure": {"cell": {"a": 3.864, "c": 31.972}, "sites": [["Cd", "1a", 0, 0, 0], ["Cd", "1a", 0, 0, 0.2094], ["Zn", "1a", 0, 0, 0.4092], ["Zn", "1a", 0, 0, 0.6029], ["Zn", "1a", 0, 0, 0.7966], ["Zn", "1b", "1/3", "2/3", 0.1027], ["Zn", "1b", "1/3", "2/3", 0.3123], ["Zn", "1b", "1/3", "2/3", 0.506], ["Zn", "1b", "1/3", "2/3", 0.6998], ["Zn", "1b", "1/3", "2/3", 0.8932], ["S", "1a", 0, 0, 0.0791], ["S", "1a", 0, 0, 0.2885], ["S", "1a", 0, 0, 0.4822], ["S", "1a", 0, 0, 0.676], ["S", "1a", 0, 0, 0.8697], ["S", "1b", "1/3", "2/3", 0.1754], ["S", "1b", "1/3", "2/3", 0.3854], ["S", "1b", "1/3", "2/3", 0.5791], ["S", "1b", "1/3", "2/3", 0.7728], ["S", "1b", "1/3", "2/3", 0.9659]], "relaxed_in": "r²SCAN", "starting_structure": "a calculated one from the Materials Project"}, "ground_state": {"method": "r²SCAN", "program": "our DFT code", "energy_above_hull_meV_per_atom": 23, "magnetic_order": "none"}, "notes_on_the_results": {"notes": ["Charges from +1 to −1 were calculated, in a supercell of 180 atoms whose images lie 11.6 Å apart. There, at one mean-value k-point, away from Γ, VASP relaxed ten defect structures with PBEsol, and then, with r²SCAN, the best at each charge that the defect held. A relaxation stops, often at its first step in the second functional, once it is predicted to gain under 4 meV more in the first or 8 meV in the second, and that gain is counted. One that runs out of steps may have up to 50 meV left. The size correction (after Kumagai and Oba) uses a static permittivity of 8.5 to 8.8 by axis. Of two sites it is on the one that is lowest at a charge of −1, by 0.17 eV in PBEsol. Its other charges were started only there, and on another site its levels may differ.", "VASP then ran HSE06 on three of the defect's structures and on the perfect cell, with the atoms held. Those are the states that were stable in r²SCAN or might become so, and the hybrid hasn't tested any other charge. The valence-band top is the perfect cell's highest level, moved by r²SCAN's step from its k-point to the true top, and the gap of 2.6 eV is HSE06's by our DFT code.", "A carrier is widely spread in the hybrid. In so small a cell its exchange with itself and the size correction then make its level too deep, so that isn't settled. In our tests such acceptors came out 0.15 to 0.35 eV deeper than measured.", "As the Fermi level rises through the gap, the defect's charge goes from 0 to −1. (0/−1) isn't settled, and came out 0.08 eV above the valence-band top and 2.48 eV below the conduction-band bottom. No positive state was found to be stable in the gap (though the crossing (+1/0) lies only 0.02 eV inside the valence band).", "Counting from the valence-band top, the study from r²SCAN's energies, in the same gap, has (0/−1) not settled.", "At a charge of −1, it has 4 S at 2.33 to 2.45 Å, where Cd had 4 S at 2.48 to 2.53 Å. At a charge of 0, with one unpaired electron, it has 4 S at 2.35 to 2.41 Å, where Cd had 4 S at 2.48 to 2.53 Å.", "At a charge of 0 a carrier has a wide orbital, which in so small a cell gains up to 0.04 eV too much by exchange with itself, so it may be bound that much less. At a charge of 0 the structure wasn't relaxed in the hybrid, and may spread the hole too far in so polar a crystal, so its level may be deeper.", "HSE06 often makes so wide a gap too narrow, by a few tenths of an eV or, in the widest, by over 2 eV, so levels may lie further from one edge or both than is given, and one just inside the true gap may be missed."], "on_the_method": {"known_error": "Only two deep acceptors' levels were checked, which were 0.06 and 0.13 eV deeper than measured."}}, "run_times": {"this_property": ["Our DFT code, r²SCAN single point (20 atoms, 36 k-points): 11 s on 4 vCPUs (Intel Xeon 6975P-C).", "Our DFT code, HSE06 single point (20 atoms, 36 k-points): 73 s on 16 vCPUs (AMD EPYC).", "Our DFT code, r²SCAN single point with band energies (20 atoms, 64 k-points, bands at 4 k-points): 19 s on 4 vCPUs (AMD EPYC).", "Our DFT code, r²SCAN DFPT Γ-point phonons, permittivity and Born charges with their ground state (20 atoms, 49 k-points, further k-points of its own for the field's response): 2.2 min on 16 vCPUs (AMD EPYC).", "pydefect, finite-size charge corrections, 18 runs: 3 to 12 s each on 4 vCPUs, summing to 77 s.", "Its runs, timed or not, include those on the perfect crystal, and the semilocal search for the defect's structures."]}}